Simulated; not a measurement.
{"formula": "VZnGa", "space_group": "P4/nmm", "property": "plasma frequency and Fermi velocity", "method": {"name": "r²SCAN", "program": "The DFT code and BoltzTraP2 26.3.1", "known_error": "In our tests on 28 metals, its plasma frequencies missed the measured ones by 13% in the median and were mostly too high, most of all in the magnets Fe and FeSn, at 1.7 and 2.6 times the measured."}, "notes": ["BoltzTraP2 interpolated the bands from 225 irreducible k-points. The sums over the Fermi surface are at 300 K, without spin–orbit coupling. The plasma frequency is Drude's, unscreened. All electrons are taken to have one mean free path λ, which isn't calculated. Correlations that make electrons heavier are left out.", "These are the figures of the magnetic order that is given, and can change much with that order."], "caution": "The crystal's structure or ground state is in some doubt; see the notes after the results.", "structure": {"origin_choice": 2, "cell": {"a": 3.273, "c": 8.2}, "sites": [["V", "2c", 0.25, 0.25, 0.0743], ["Zn", "2c", 0.25, 0.25, 0.4142], ["Ga", "2c", 0.25, 0.25, 0.7538]], "relaxed_in": "r²SCAN", "starting_structure": "a calculated one from the Alexandria database"}, "values": {"plasma_frequency_eV": 3.55, "rms_fermi_velocity_1e5_m_per_s": 3.86, "resistivity_times_mean_free_path_1e-16_ohm_m2": 18.2, "lowest_plasma_frequency_eV": 2.61, "highest_plasma_frequency_eV": 3.93, "resistivity_times_mean_free_path_along_best_axis_1e-16_ohm_m2": 15.4, "resistivity_times_mean_free_path_along_worst_axis_1e-16_ohm_m2": 28.6}, "ground_state": {"method": "r²SCAN", "program": "dft", "energy_above_hull_meV_per_atom": 107, "magnetic_order": "antiferromagnetic"}, "notes_on_the_results": {"notes": ["The plasma frequency is 3.93 eV in the ab plane and 2.61 along c, with a root mean square of 3.55. On their own k-mesh, these sums have 0.47 states per eV and atom at the Fermi level.", "The resistivity times λ is 15.4 × 10⁻¹⁶ Ω m² in the ab plane and 28.6 along c, with a harmonic mean of 18.2.", "The remaining notes are on the crystal's structure and ground state.", "Only some starts reach its moments, and DFT often gives such a metal moments that the real one lacks, so this one's may not be real."]}, "run_times": {"this_property": ["r²SCAN single point with band energies (6 atoms, 968 k-points, bands at 92 k-points, spin-polarised): 25 s on 4 vCPUs (AMD EPYC).", "r²SCAN single point with band energies, 2 runs (6 atoms, 968 k-points, spin-polarised): 11 s (bands at 225 k-points) and 22 s (bands at 320 k-points) on 16 vCPUs (AMD EPYC).", "BoltzTraP2, band interpolation and Boltzmann transport, 2 runs (6 atoms, 12 bands): 9 s (92 irreducible k-points) and 15 s (225 irreducible k-points) on 4 vCPUs (AMD EPYC).", "Together these used 12 vCPU-minutes."]}}